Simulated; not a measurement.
{"formula": "Sr2Cu2ZnO2S2", "space_group": "I4/mmm", "property": "surface energy and band edges", "of": {"face": "(1 0 1)", "terminations": ["ZnO, with S at 0.68 Å beneath it as cut", "S, with Cu at 0.30 Å beneath it as cut"]}, "method": {"name": "r²SCAN on a slab, with HSE06 for the band edges that are marked so", "program": "dft", "known_error": "In our tests on ten faces, ionisation energies were on average 0.4 eV off in HSE06 and 0.8 in r²SCAN, and up to 1.1 and 1.7 too low (MgO), and seven faces' affinities 0.3 and 0.4 eV off on average, and up to 0.9 and 1.2; the surface energy is untested."}, "notes": ["The band edges are the crystal's own, and leave out the face's states in the gap, which either side may hold.", "The slab's two sides differ, so its energy and stress are their means, and any pair of numbers is in the order of the terminations.", "The slab is bare and stoichiometric. A learned potential (PET-OMat) chose its cut and starting positions, from which r²SCAN relaxed it, with its middle held. A reconstruction may have been missed.", "The remaining notes are on the crystal's structure and ground state.", "r²SCAN puts Cu's and Ag's filled d levels too high, so such a compound's gap is typically 0.6 to 1.1 eV too narrow, and can close."], "structure": {"cell": {"a": 3.99, "c": 17.769}, "sites": [["Sr", "4e", 0, 0, 0.4081], ["Cu", "4d", 0, 0.5, 0.25], ["Zn", "2a", 0, 0, 0], ["O", "4c", 0, 0.5, 0], ["S", "4e", 0, 0, 0.1737]], "relaxed_in": "r²SCAN", "starting_structure": "a calculated one from the Materials Project", "slab": {"atoms": 45, "thickness_A": 19.5, "surface_cell": {"a": 3.99, "b": 9.32, "gamma": 102.4}}}, "values": {"mean_surface_energy_J_per_m2": 0.83, "ionisation_energy_eV": [4.36, 3.76], "electron_affinity_eV": [3.09, 2.49], "ionisation_energy_hse06_eV": [5.06, 4.56], "electron_affinity_hse06_eV": [2.76, 2.27], "empty_surface_states_below_conduction_bottom_eV": 0.18, "mean_tensile_surface_stress_averaged_over_directions_N_per_m": 1.2, "outer_atoms_move_out_from_slab_middle_A": [{"O": -0.04, "Zn": -0.08}, {"S": -0.07}]}, "ground_state": {"method": "r²SCAN", "program": "dft", "energy_above_hull_meV_per_atom": 76, "magnetic_order": "none"}, "notes_on_the_results": {"notes": ["The cut breaks 11.0 Sr–S (3.17 Å), 5.5 Cu–S (2.41 Å), 5.5 Sr–O (2.58 Å) and 2.8 Zn–O (2.00 Å) bonds per nm², besides 5.5 Cu–Cu (2.82 Å) and 2.8 Zn–S (3.09 Å) contacts, for the two new faces together.", "Another cut of this face gives 0.84 J/m²."]}, "run_times": {"this_property": ["The learned potential PET-OMat, first guess at the structure, which DFT may not use (9 atoms): 7 s on 4 vCPUs (AMD EPYC).", "The learned potential PET-OMat, screening and relaxations of candidate slabs, 4 runs (at most 128 atoms): from 45 s (1 face) to 6.2 min (13 faces) on 16 vCPUs (Intel Xeon), summing to 10 min.", "r²SCAN single point, 13 runs (cell with vacuum): from 20 s (54 atoms, 4 k-points) to 5.2 min (90 atoms, 12 k-points) on 16 vCPUs (Intel Xeon), summing to 15 min.", "r²SCAN single point, 15 runs: from 11 s (9 atoms, 108 k-points) to 90 s (27 atoms, 18 k-points, cell with vacuum) on 4 vCPUs (Intel Xeon), summing to 9.1 min.", "r²SCAN relaxation in a fixed cell, 12 runs (cell with vacuum): from 9 s (18 atoms, 25 k-points, 4 steps) to 99 s (54 atoms, 10 k-points, 5 steps) on 16 vCPUs (Intel Xeon), summing to 11 min.", "r²SCAN single point with band energies, 6 runs (cell with vacuum): from 43 s (27 atoms, 36 k-points, bands at 39 k-points) to 3.1 min (108 atoms, 6 k-points, bands at 15 k-points) on 16 vCPUs (Intel Xeon), summing to 13 min.", "r²SCAN single point with band energies, 2 runs (9 atoms, bands at 1 k-point): 6 s (64 k-points) and 8 s (147 k-points) on 4 vCPUs (Intel Xeon).", "HSE06 single point with band energies (9 atoms, 147 k-points, bands at 1 k-point): 19 s on 16 vCPUs (Intel Xeon).", "HSE06 single point, 6 runs (cell with vacuum): from 29 s (18 atoms, 16 k-points) to 5.5 min (72 atoms, 4 k-points) on 16 vCPUs (Intel Xeon), summing to 15 min.", "Together these used 17 vCPU-hours.", "These runs were for 6 cuts of its faces together."]}}